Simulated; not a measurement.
{"material": "amorphous SiO₂/largely crystalline HfO₂ with an oxide layer of 75% Gd and 25% B", "family": "dipole layers between amorphous silica and largely crystalline hafnia", "design": {"dopant": "B", "codopant": "Gd", "share": 75}, "added_cations_1e14_per_cm2": {"B": 1.81, "Gd": 5.44}, "method": "Learned potentials made this structure. NEP89 quenched the two films, and PET-MAD relaxed them, and then, with every mass set to 25 u, melted the middle of the stack at 5000 K, held it at 3200 K for 4.5 ps, cooled it to 1400 K in 9 ps and then to 100 K, and relaxed it. r²SCAN in VASP at 420 eV (PAW, Γ point, dipole correction) then relaxed it for up to 12 steps, towards 0.12 eV/Å. Atoms tagged 0 stayed where the potentials put them, and those tagged 2 moved as one body. A threshold shift is the vacuum step of a blank, which is the same stack with a layer of HfO₂, less this stack's. The learned potential is poor for open 4f shells, so it melted Y in place of Gd, and only the DFT relaxation tells the two apart. There Gd is trivalent, with its 4f electrons held in the core, so their levels are left out of the gap. Our DFT code has no PAW file of Eu, Gd or Yb with 4f in the core, so VASP calculated these cells. The undoped ones are our DFT code's.", "check_against_measurements": "This method missed its check: for six elements, differences between mean shifts were 0.32 V off, where 0.25 was allowed and predicting no change gives 0.44. That supports a large change's direction, and not its size. The other quantities are unchecked. No measured shift was compared for B. Measured with Gd alone, in other stacks: about −0.35 V from a cap of unknown dose, though +0.11 V without the gate's silicon overlayer (Caraveo-Frescas et al., Applied Physics Letters, 2012).", "limits": "There is no silicon channel, gate metal or fixed charge, and the layer was put at the interface by hand. The potentials have no explicit long-range electrostatics. PET-MAD's energies favour large dipoles more than r²SCAN's do, so it probably exaggerates differences between layers. The slab's free faces can set its gap. The melt's height is fixed by an assumed volume for each oxide, which the added thickness mostly repeats.", "note": "This is one small glass. Its step scatters from glass to glass by 0.6 to 1.2 V, depending on the layer, so only the mean of many is a prediction. A state's shares are of its weight inside VASP's PAW spheres, and another division would give other shares.", "zero_of_the_shifts": "The blank only adds HfO₂ to HfO₂, which should shift nothing, yet its vacuum step lies 0.26 ± 0.05 V from that of the stack with no layer, for an unknown cause. So the zero of these shifts is unsure by about that much, and those from the blank were mostly more negative than the measured ones.", "threshold_shift_of_all_cells_V": {"mean": -0.361, "standard_error": 0.087, "cells": 128, "mean_from_the_stack_with_no_layer": -0.096}, "r2SCAN": {"vacuum_step_hafnia_less_silica_eV": -0.536, "slab_gap_eV": 4.09, "highest_filled_state_shares": {"O": 0.92, "Si": 0.0, "Hf": 0.05, "Gd": 0.03, "B": 0.0}, "lowest_empty_state_shares": {"O": 0.14, "Si": 0.0, "Hf": 0.85, "Gd": 0.01, "B": 0.0}, "threshold_shift_V": -0.238, "largest_force_left_eV_per_angstrom": 0.305, "dopants": {"B": {"effective_coordination_number": 2.99, "oxygen_bond_angstrom": 1.378, "share_of_its_oxygens_on_Si": 0.5, "share_of_its_oxygens_on_Hf": 0.33}, "Gd": {"effective_coordination_number": 4.87, "oxygen_bond_angstrom": 2.251, "share_of_its_oxygens_on_Si": 0.55, "share_of_its_oxygens_on_Hf": 0.45}}, "Si_O_Si_bridges": 41, "oxygens_on_one_Si": 14, "O_O_bonds": 0}, "structure_from_the_learned_potentials": {"cell_angstrom": [10.5, 10.5, 29.0], "elements": "O O O O O O Si O O O O Si O Si O O O O O O Si Si O O O Si O O Si Si O O Si O O O Si Si O O O Si O Si O Si O O O O O Si Si Si O O Si Si O Si O Si O Si O O O Si O O O Si O O O Hf O O O Hf Hf Hf O O O Hf Hf O O O O O O O O O O O Hf O O Hf O Hf O Hf O O Hf Hf O O Hf O O Hf Hf Hf O O O O O Hf Hf Hf O O O O O O Hf O O O Hf Hf O O Hf Hf O O Gd O Gd O B O O Gd O Gd O O O Gd Gd O O B O O", "tags": "10001101011011010100010001101011110100110100101110011000110110110010001012112222121121221212222111111221211221212112211222212111121221121112221211111111111111111111", "positions_angstrom": [[2.116, 6.216, 11.752], [0.661, 9.747, 8.099], [6.392, 0.08, 5.835], [7.056, 6.276, 7.724], [9.368, 1.334, 11.659], [6.365, 4.892, 9.727], [3.548, 4.322, 8.346], [1.183, 1.245, 12.926], [1.014, 5.761, 5.476], [2.437, 8.349, 9.922], [3.144, 8.547, 12.398], [2.032, 4.522, 5.775], [4.591, 6.712, 11.249], [6.98, 9.706, 9.859], [0.21, 8.219, 5.981], [8.683, 2.336, 9.43], [8.786, 9.761, 6.824], [3.723, 5.345, 9.526], [6.623, 9.384, 8.249], [3.448, 2.837, 8.994], [7.683, 5.137, 8.655], [3.707, 9.519, 13.592], [4.848, 4.446, 7.377], [6.923, 8.059, 5.899], [3.56, 4.6, 5.124], [10.217, 6.295, 9.442], [4.669, 4.035, 11.651], [0.083, 6.417, 7.888], [1.77, 9.773, 9.353], [8.781, 2.547, 7.849], [8.554, 9.34, 10.13], [1.83, 3.45, 11.405], [1.542, 2.363, 14.11], [3.98, 0.485, 13.026], [0.452, 0.403, 5.721], [0.337, 3.489, 14.212], [10.4, 6.648, 6.278], [6.131, 1.59, 6.402], [0.711, 5.131, 9.888], [10.25, 9.472, 12.238], [1.228, 3.154, 5.326], [1.201, 4.887, 11.394], [7.602, 1.926, 6.961], [0.953, 1.858, 6.288], [10.384, 7.6, 10.38], [5.069, 4.354, 5.77], [8.704, 5.809, 9.69], [6.022, 8.896, 10.815], [7.462, 3.075, 11.765], [2.431, 1.623, 6.897], [10.278, 2.245, 7.342], [0.219, 0.466, 11.86], [8.067, 1.865, 10.85], [3.51, 1.493, 8.089], [5.62, 2.829, 5.45], [5.017, 1.381, 7.555], [9.339, 8.48, 11.292], [7.164, 3.936, 13.139], [8.871, 6.285, 5.791], [4.98, 5.192, 10.579], [1.161, 0.245, 10.527], [7.275, 6.494, 6.133], [6.164, 3.098, 14.119], [3.021, 7.472, 11.225], [2.263, 4.556, 7.387], [8.531, 4.134, 7.717], [6.911, 0.805, 10.386], [10.399, 9.663, 6.654], [6.222, 5.468, 5.378], [3.064, 0.186, 8.898], [2.695, 9.352, 14.894], [7.186, 9.444, 6.714], [10.315, 10.192, 16.273], [4.055, 10.171, 23.864], [4.012, 9.242, 20.008], [0.816, 5.273, 18.458], [9.291, 2.524, 21.863], [7.551, 7.731, 23.819], [7.557, 10.174, 23.867], [5.802, 3.772, 23.447], [6.021, 2.679, 19.788], [7.554, 1.114, 22.342], [5.866, 1.488, 18.151], [0.479, 1.288, 20.259], [4.052, 2.478, 23.814], [9.448, 7.738, 19.757], [4.057, 6.358, 22.341], [9.304, 10.494, 22.053], [4.096, 6.682, 20.154], [4.051, 4.921, 23.872], [0.509, 8.831, 19.325], [2.297, 2.518, 21.861], [0.557, 4.918, 23.876], [9.299, 7.772, 21.861], [5.806, 10.495, 22.049], [7.593, 1.292, 20.198], [7.793, 3.818, 19.713], [5.764, 6.656, 17.949], [2.102, 2.438, 19.677], [7.356, 6.505, 20.205], [0.7, 6.478, 20.232], [5.806, 9.023, 23.439], [5.8, 2.522, 21.858], [4.078, 5.224, 17.625], [7.552, 4.923, 23.876], [9.357, 2.466, 19.762], [5.101, 8.753, 14.111], [0.547, 2.476, 23.817], [9.301, 3.773, 23.451], [5.741, 7.892, 19.692], [5.806, 5.242, 22.057], [7.825, 8.877, 19.524], [7.554, 6.361, 22.346], [4.081, 1.658, 20.112], [9.086, 1.979, 17.84], [2.308, 9.02, 23.439], [0.558, 6.355, 22.344], [4.145, 0.152, 18.518], [4.436, 3.715, 16.281], [2.313, 7.767, 21.854], [7.546, 2.48, 23.819], [4.061, 7.729, 23.812], [9.305, 5.246, 22.064], [2.364, 7.968, 19.582], [4.054, 1.109, 22.339], [9.274, 3.215, 16.182], [2.378, 6.524, 18.063], [5.681, 9.279, 18.075], [0.395, 3.748, 19.701], [0.562, 7.726, 23.811], [2.634, 4.049, 18.581], [2.305, 5.24, 22.054], [9.305, 9.025, 23.444], [2.956, 3.087, 13.75], [2.288, 1.079, 18.208], [0.555, 10.167, 23.87], [7.366, 5.341, 18.431], [1.802, 10.445, 16.436], [5.481, 4.299, 18.819], [2.302, 10.492, 22.05], [0.553, 1.108, 22.344], [2.303, 3.772, 23.447], [4.206, 0.335, 16.42], [5.806, 7.771, 21.854], [4.458, 4.659, 14.275], [10.35, 4.923, 12.359], [4.508, 8.386, 16.267], [1.668, 1.677, 15.527], [9.157, 0.323, 15.8], [4.124, 6.252, 15.785], [7.89, 10.369, 16.113], [3.467, 2.191, 11.741], [0.219, 4.34, 16.836], [7.628, 0.024, 18.215], [2.857, 9.07, 17.73], [6.439, 5.407, 13.079], [9.229, 1.512, 15.12], [6.306, 7.664, 12.521], [5.557, 1.92, 15.941], [8.658, 4.113, 13.893], [7.658, 4.2, 16.769], [9.963, 4.184, 13.41], [9.307, 6.222, 18.375], [8.372, 7.682, 12.251]]}, "structure_after_r2SCAN": {"cell_angstrom": [10.5, 10.5, 29.0], "elements": "O O O O O O Si O O O O Si O Si O O O O O O Si Si O O O Si O O Si Si O O Si O O O Si Si O O O Si O Si O Si O O O O O Si Si Si O O Si Si O Si O Si O Si O O O Si O O O Si O O O Hf O O O Hf Hf Hf O O O Hf Hf O O O O O O O O O O O Hf O O Hf O Hf O Hf O O Hf Hf O O Hf O O Hf Hf Hf O O O O O Hf Hf Hf O O O O O O Hf O O O Hf Hf O O Hf Hf O O Gd O Gd O B O O Gd O Gd O O O Gd Gd O O B O O", "tags": "10001101011011010100010001101011110100110100101110011000110110110010001012112222121121221212222111111221211221212112211222212111121221121112221211111111111111111111", "positions_angstrom": [[2.198, 6.169, 11.683], [0.661, 9.747, 8.099], [6.392, 0.08, 5.835], [7.056, 6.276, 7.724], [9.483, 1.262, 11.616], [6.392, 4.83, 9.699], [3.548, 4.322, 8.346], [1.348, 1.095, 12.846], [1.014, 5.761, 5.476], [2.528, 8.273, 9.817], [3.242, 8.542, 12.257], [2.032, 4.522, 5.775], [4.67, 6.622, 11.23], [7.048, 9.623, 9.854], [0.21, 8.219, 5.981], [8.728, 2.253, 9.399], [8.786, 9.761, 6.824], [3.748, 5.325, 9.531], [6.623, 9.384, 8.249], [3.448, 2.837, 8.994], [7.683, 5.137, 8.655], [3.835, 9.388, 13.526], [4.848, 4.446, 7.377], [6.923, 8.059, 5.899], [3.56, 4.6, 5.124], [10.254, 6.243, 9.442], [4.74, 3.928, 11.61], [0.083, 6.417, 7.888], [1.81, 9.698, 9.312], [8.781, 2.547, 7.849], [8.626, 9.237, 10.106], [1.935, 3.383, 11.382], [1.678, 2.137, 14.096], [4.168, 0.386, 13.08], [0.452, 0.403, 5.721], [0.456, 3.241, 14.16], [10.4, 6.648, 6.278], [6.131, 1.59, 6.402], [0.712, 5.053, 9.897], [10.308, 9.386, 12.248], [1.228, 3.154, 5.326], [1.298, 4.819, 11.38], [7.602, 1.926, 6.961], [0.953, 1.858, 6.288], [10.491, 7.551, 10.358], [5.069, 4.354, 5.77], [8.72, 5.814, 9.678], [6.115, 8.772, 10.799], [7.582, 3.012, 11.67], [2.431, 1.623, 6.897], [10.278, 2.245, 7.342], [0.299, 0.359, 11.843], [8.166, 1.77, 10.823], [3.51, 1.493, 8.089], [5.62, 2.829, 5.45], [5.017, 1.381, 7.555], [9.432, 8.397, 11.277], [7.312, 3.777, 13.088], [8.871, 6.285, 5.791], [5.018, 5.109, 10.566], [1.209, 0.12, 10.509], [7.275, 6.494, 6.133], [6.32, 2.871, 13.99], [3.114, 7.408, 11.144], [2.263, 4.556, 7.387], [8.531, 4.134, 7.717], [7.002, 0.702, 10.406], [10.399, 9.663, 6.654], [6.222, 5.468, 5.378], [3.064, 0.186, 8.898], [2.789, 9.126, 14.766], [7.186, 9.444, 6.714], [10.483, 9.789, 16.069], [4.311, 9.696, 23.654], [4.247, 8.782, 19.822], [1.047, 4.834, 18.301], [9.548, 2.05, 21.653], [7.808, 7.256, 23.609], [7.814, 9.699, 23.657], [6.059, 3.297, 23.237], [6.288, 2.23, 19.6], [7.81, 0.639, 22.132], [6.1, 1.063, 17.966], [0.737, 0.85, 20.07], [4.309, 2.003, 23.604], [9.672, 7.26, 19.573], [4.314, 5.884, 22.131], [9.561, 10.02, 21.843], [4.357, 6.202, 19.902], [4.308, 4.447, 23.662], [0.719, 8.386, 19.168], [2.554, 2.043, 21.652], [0.814, 4.443, 23.667], [9.556, 7.297, 21.651], [6.063, 10.02, 21.84], [7.854, 0.833, 20.001], [8.057, 3.343, 19.5], [6.064, 6.228, 17.79], [2.338, 2.038, 19.527], [7.631, 6.044, 20.027], [0.932, 6.032, 20.048], [6.063, 8.548, 23.229], [6.056, 2.047, 21.649], [4.316, 4.861, 17.594], [7.809, 4.448, 23.666], [9.612, 2.006, 19.578], [5.196, 8.565, 14.022], [0.804, 2.001, 23.607], [9.558, 3.298, 23.241], [5.998, 7.449, 19.496], [6.062, 4.768, 21.847], [8.056, 8.385, 19.271], [7.811, 5.887, 22.137], [4.333, 1.217, 19.928], [9.363, 1.512, 17.652], [2.564, 8.545, 23.23], [0.814, 5.881, 22.134], [4.351, -0.251, 18.372], [4.663, 3.388, 16.205], [2.57, 7.292, 21.645], [7.803, 2.005, 23.61], [4.318, 7.254, 23.602], [9.562, 4.771, 21.854], [2.571, 7.544, 19.41], [4.31, 0.634, 22.129], [9.527, 2.766, 16.036], [2.58, 6.125, 17.913], [5.881, 8.874, 17.902], [0.627, 3.303, 19.522], [0.819, 7.252, 23.601], [2.878, 3.664, 18.479], [2.562, 4.765, 21.844], [9.562, 8.55, 23.234], [3.08, 2.851, 13.724], [2.506, 0.702, 18.072], [0.812, 9.692, 23.66], [7.621, 4.884, 18.266], [1.946, 10.113, 16.341], [5.74, 3.873, 18.7], [2.559, 10.017, 21.841], [0.81, 0.633, 22.134], [2.56, 3.297, 23.237], [4.326, 0.004, 16.305], [6.063, 7.296, 21.645], [4.597, 4.417, 14.222], [10.515, 4.845, 12.422], [4.649, 8.027, 16.141], [1.724, 1.388, 15.488], [9.336, -0.087, 15.541], [4.276, 5.914, 15.756], [8.063, 9.948, 15.82], [3.564, 2.039, 11.661], [0.442, 3.907, 16.704], [7.87, -0.412, 17.962], [3.012, 8.704, 17.59], [6.588, 5.238, 13.053], [9.426, 1.12, 14.882], [6.43, 7.49, 12.504], [5.733, 1.559, 15.754], [8.803, 3.887, 13.832], [7.912, 3.718, 16.635], [10.109, 4.013, 13.392], [9.548, 5.767, 18.199], [8.508, 7.553, 12.228]]}, "run_times": ["melt and quench of 2 cells with the learned potential PET-MAD, 64 runs (164 atoms): 2,567 to 9,556 s each on 4 vCPUs (AMD EPYC, Intel Xeon).", "r²SCAN relaxation in VASP, 128 runs (164 atoms): 756 to 5,720 s each on 16 vCPUs (AMD EPYC, Intel Xeon).", "HSE06 single point in VASP, 4 runs (164 atoms): 1,456 to 2,248 s each on 16 vCPUs (AMD EPYC, Intel Xeon)."]}